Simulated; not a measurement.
{"material": "amorphous Sn₄₁Zn₄₀In₁₉ oxide", "family": "amorphous oxide semiconductors", "design": {"base": "Sn", "second": "Zn", "second_percent": 40, "third": "In", "third_percent": 19, "fourth": null, "fourth_percent": 0}, "nominal_atomic_percent": {"In": 7.58, "O": 60.08, "Sn": 16.37, "Zn": 15.97}, "method": "One cell of this glass, which learned potentials quenched from the melt and DFT then relaxed. One cell's values scatter about the glass's. Springs kept the hot anions from pairing. So fast a quench leaves more disorder than a real glass has, and the composition may really crystallise or unmix. VASP then calculated the cells in r²SCAN+rVV10 at one k-point, without spin. A cell counts as relaxed if no force is over 0.15 eV/Å. A learned potential proposes how the ions follow a strain or a field, and directions in which it slides are pinned. That can leave one cell's modulus a fifth too high. The moduli are Voigt's averages, an upper bound. Neighbours are counted within 1.32 times the cation's usual distance to its three nearest anions, and their means are over the cations. The mean bond length averages each kind of bond's median. The formation energy is from the elements' crystals and molecules, whose runs had their own cutoff and k-meshes, with no correction. The electrons' responses are plain r²SCAN's. ε∞ is from our DFT code, by perturbation theory on a 3×3×3 mesh, with the cells as VASP had relaxed them. The ions' part of κ is VASP's, with Born charges from a finite field at one k-point. The spectrum is VASP's, of independent electrons on a 3×3×3 mesh, with the empty bands raised by HSE06's shift. Tauc's line is fitted where α is 30,000 to 200,000 per cm, and no gap is given where it ends well below the cells' lowest transitions. The index is at 633 nm, from our DFT code's ε∞, with that spectrum's dispersion.", "check_against_measurements": {"summary": "Against measurements on dense films and bulk glasses of oxides and oxynitrides, this method's mean error, and its root-mean-square error in a change, were: density 1% low and 5% (45 cases); Young's modulus 18% low and 21% (29 cases); index 1% high and 3% (34 cases); dielectric constant κ 3% low and 37% (76 cases); Tauc gap 13% low and 23% (31 cases, and 1 with no value). Over amorphous materials of all sorts, they were 1% high and 2% for 50 bond lengths, and 1% high and 13% for 53 coordination numbers. No formation energy or thermal conductivity was compared. Those cases had ε∞ from VASP's finite field at one k-point, so the index and κ with our DFT code's ε∞ haven't been compared with measurements.", "properties": {"density": {"bar": "met", "least_change_taken_as_resolved": "12%"}, "Young's modulus": {"bar": "missed, with an error in a change of 21% (23% among films), against a bar of 11% and 64% for predicting no change", "least_change_taken_as_resolved": "26%"}, "refractive index": {"bar": "missed, with an error in a change of 4.1% among films, against a bar of 3.5% and 19% for predicting no change", "least_change_taken_as_resolved": "7%"}, "dielectric constant κ": {"bar": "missed, with an error in a change of 37% (45% among films), against a bar of 15% and 90% for predicting no change", "least_change_taken_as_resolved": "57%"}, "mean bond length": {"bar": "missed, with an error in a change of 2.7% among films, against a bar of 2% and 22% for predicting no change", "least_change_taken_as_resolved": "4%"}, "mean coordination number": {"bar": "missed, with an error in a change of 13% (15% among films), against a bar of 10% and 69% for predicting no change", "least_change_taken_as_resolved": "17%"}}}, "atoms_in_the_cell": {"In": 8, "O": 60, "Sn": 16, "Zn": 16}, "density_g_per_cm3": 6.4, "youngs_modulus_gpa": 118.199, "mean_coordination": 5.325, "mean_bond_length_angstrom": 2.077, "formation_energy_ev_per_atom": -1.696, "static_dielectric_constant": 14.486, "refractive_index": 2.138, "bulk_modulus_gpa": 118.948, "shear_modulus_gpa": 44.29, "electronic_dielectric_constant": 4.333, "hse06_gap_between_levels_at_gamma_ev": 2.342, "failures": [], "structure_from_the_learned_potential": {"cubic_cell_side_angstrom": 10.814, "positions_angstrom": {"In": [[2.928, 10.163, 5.135], [10.456, 10.237, 6.458], [3.36, 7.648, 10.038], [9.708, 6.213, 9.621], [6.694, 7.593, 8.922], [5.12, 4.678, 3.329], [0.695, 10.004, 10.199], [2.49, 1.941, 2.86]], "O": [[4.026, 6.089, 4.607], [3.183, 5.601, 10.214], [8.951, 4.525, 3.402], [10.443, 4.093, 9.263], [6.882, 10.104, 4.418], [6.526, 7.408, 6.696], [4.42, 9.68, 10.534], [0.228, 9.207, 8.142], [6.537, 5.085, 1.624], [3.37, 0.535, 6.878], [6.762, 5.456, 4.555], [6.397, 3.311, 6.63], [1.447, 8.67, 5.685], [1.322, 0.616, 4.236], [1.313, 0.169, 1.367], [4.75, 1.504, 9.202], [2.431, 9.209, 3.199], [0.533, 2.764, 3.051], [8.866, 7.274, 4.499], [1.283, 5.895, 3.916], [7.662, 8.764, 10.489], [4.463, 3.438, 0.963], [5.309, 4.564, 9.019], [8.663, 2.504, 8.108], [2.186, 0.289, 9.339], [10.207, 8.287, 10.374], [8.562, 4.748, 6.68], [7.554, 7.921, 2.277], [0.926, 6.432, 9.081], [6.04, 2.853, 4.058], [4.142, 0.889, 4.192], [4.884, 9.13, 2.31], [10.098, 9.559, 4.549], [8.894, 2.161, 5.234], [1.168, 4.567, 0.991], [5.387, 7.121, 10.444], [3.666, 3.393, 6.337], [3.103, 3.829, 3.576], [6.979, 2.746, 10.272], [9.245, 2.817, 0.876], [0.173, 1.347, 6.839], [2.019, 8.587, 0.419], [9.642, 0.33, 10.079], [2.711, 6.168, 6.865], [9.336, 10.12, 2.021], [6.611, 0.647, 1.38], [5.703, 9.41, 8.188], [3.868, 0.984, 1.552], [0.0, 8.046, 2.54], [8.69, 7.467, 8.2], [2.236, 3.112, 8.813], [3.085, 8.51, 8.192], [9.418, 5.892, 0.972], [8.367, 10.074, 7.097], [4.075, 6.124, 1.955], [10.594, 6.79, 6.379], [6.131, 0.747, 6.561], [7.767, 5.344, 9.56], [0.779, 3.824, 5.929], [4.552, 8.825, 5.43]], "Sn": [[6.315, 9.57, 6.26], [10.306, 4.088, 2.025], [9.198, 8.1, 1.197], [7.722, 3.731, 4.956], [7.103, 3.769, 8.456], [5.351, 1.789, 0.28], [1.367, 7.612, 7.465], [5.006, 5.206, 0.23], [3.997, 10.475, 8.662], [0.431, 10.091, 2.923], [3.192, 9.914, 1.378], [1.519, 4.611, 9.795], [8.455, 6.685, 6.347], [4.967, 2.057, 5.646], [2.427, 4.794, 5.357], [0.148, 7.448, 4.482]], "Zn": [[5.679, 0.09, 3.087], [8.515, 0.723, 0.927], [7.847, 4.213, 0.524], [10.221, 3.581, 7.251], [9.624, 2.267, 9.787], [7.768, 6.11, 2.997], [1.779, 1.484, 7.834], [0.088, 2.236, 4.922], [4.43, 7.038, 6.266], [8.316, 9.186, 3.702], [4.048, 3.306, 8.319], [4.073, 7.698, 3.41], [8.931, 9.497, 9.018], [2.344, 5.391, 2.306], [8.046, 1.223, 6.746], [6.122, 8.805, 0.855]]}}, "structure_relaxed_by_dft": {"cubic_cell_side_angstrom": 10.777, "positions_angstrom": {"In": [[2.916, 10.11, 5.118], [10.409, 10.221, 6.445], [3.349, 7.621, 10.008], [9.687, 6.212, 9.581], [6.684, 7.529, 8.9], [5.082, 4.626, 3.284], [0.698, 9.974, 10.155], [2.462, 1.927, 2.84]], "O": [[3.985, 6.05, 4.575], [3.177, 5.577, 10.182], [8.908, 4.513, 3.414], [10.402, 4.083, 9.228], [6.867, 10.076, 4.41], [6.5, 7.336, 6.673], [4.426, 9.663, 10.503], [0.269, 9.182, 8.094], [6.524, 5.078, 1.623], [3.361, 0.54, 6.843], [6.686, 5.415, 4.529], [6.352, 3.281, 6.605], [1.486, 8.576, 5.629], [1.295, 0.605, 4.256], [1.311, 0.191, 1.369], [4.757, 1.514, 9.156], [2.411, 9.177, 3.183], [0.506, 2.716, 3.029], [8.83, 7.229, 4.484], [1.222, 5.821, 3.867], [7.642, 8.729, 10.454], [4.462, 3.444, 0.994], [5.295, 4.595, 8.967], [8.616, 2.489, 8.089], [2.202, 0.285, 9.312], [10.19, 8.259, 10.339], [8.511, 4.717, 6.662], [7.519, 7.908, 2.273], [0.936, 6.417, 9.045], [6.007, 2.795, 4.031], [4.101, 0.872, 4.159], [4.877, 9.121, 2.318], [10.074, 9.498, 4.554], [8.84, 2.124, 5.192], [1.162, 4.546, 0.987], [5.373, 7.114, 10.423], [3.627, 3.376, 6.304], [3.075, 3.801, 3.554], [6.945, 2.78, 10.243], [9.227, 2.804, 0.884], [0.143, 1.368, 6.858], [2.015, 8.564, 0.424], [9.625, 0.334, 10.052], [2.715, 6.111, 6.858], [9.31, 10.104, 2.021], [6.599, 0.659, 1.378], [5.703, 9.354, 8.171], [3.841, 1.009, 1.517], [10.772, 8.008, 2.516], [8.684, 7.476, 8.164], [2.242, 3.097, 8.804], [3.097, 8.484, 8.158], [9.378, 5.855, 0.969], [8.331, 10.024, 7.06], [4.059, 6.133, 1.934], [10.574, 6.743, 6.357], [6.083, 0.718, 6.547], [7.736, 5.372, 9.503], [0.755, 3.815, 5.896], [4.542, 8.768, 5.408]], "Sn": [[6.298, 9.51, 6.239], [10.277, 4.091, 2.046], [9.155, 8.084, 1.185], [7.669, 3.703, 4.93], [7.081, 3.773, 8.419], [5.337, 1.795, 0.28], [1.391, 7.58, 7.428], [5.001, 5.203, 0.226], [4.008, 10.441, 8.625], [0.43, 10.058, 2.916], [3.193, 9.888, 1.377], [1.514, 4.601, 9.764], [8.455, 6.658, 6.342], [4.915, 2.023, 5.63], [2.407, 4.77, 5.324], [0.149, 7.403, 4.455]], "Zn": [[5.674, 0.125, 3.088], [8.514, 0.803, 0.986], [7.848, 4.232, 0.525], [10.184, 3.556, 7.231], [9.618, 2.254, 9.745], [7.717, 6.104, 3.004], [1.776, 1.488, 7.817], [0.069, 2.222, 4.91], [4.45, 6.962, 6.234], [8.29, 9.155, 3.695], [4.04, 3.329, 8.271], [4.082, 7.674, 3.408], [8.862, 9.511, 8.998], [2.333, 5.402, 2.278], [7.987, 1.218, 6.74], [6.101, 8.802, 0.852]]}}, "run_times": ["r²SCAN response to a field in our DFT code, 4 runs (98 to 103 atoms): 27 to 32 s each on one H100."]}